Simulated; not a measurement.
{"series": "Ions by the loss of vinyl from MMe3(vinyl), in the gas", "what_changes": "the central atom, M", "about": "These values are gathered from the members' own records, and the series may have further members that aren't given here. A pair of members is compared in the methods that have both. The methods disagree on it if two put it in opposite orders, each by more than any stated margin, and it's otherwise too close to tell if one is within that margin. Signs are counted likewise. A percentage is null where the mean size is within the margin. Agreement between methods doesn't show that they're right.", "quantities": [{"quantity": "the threshold at 0 K of dissociative attachment, with the electron on what is lost, in eV", "methods_and_checks": ["A threshold is the least energy that an electron has to bring for the parts at rest, with no barrier or resonance calculated, and a negative one means that the step gives out energy. Single points in PySCF, in a triple-zeta basis with diffuse functions (quadruple zeta for CCSD(T)), on ωB97X-D3(BJ) structures, with a shared spin–orbit shift and, unless the value is vertical, zero-point energy. A member may never have been made. Each ion has the lowest form that any start reached. Other isomers weren't searched for, and may lie lower. Thresholds of attachment aren't checked against measurements."], "members": [{"member": "e⁻ + SiMe3(vinyl) → SiMe3 + C2H3⁻", "ωB97M-V": 3.66, "PBE0-D3(BJ)": 3.59, "r²SCAN-D4": 3.49, "B2GP-PLYP-D3(BJ)": 3.66, "CCSD(T)": 3.63}, {"member": "e⁻ + GeMe3(vinyl) → GeMe3 + C2H3⁻", "ωB97M-V": 3.08, "PBE0-D3(BJ)": 3.14, "r²SCAN-D4": 3.03, "B2GP-PLYP-D3(BJ)": 3.2, "CCSD(T)": 3.18}, {"member": "e⁻ + SnMe3(vinyl) → SnMe3 + C2H3⁻", "ωB97M-V": 2.61, "PBE0-D3(BJ)": 2.68, "r²SCAN-D4": 2.55, "B2GP-PLYP-D3(BJ)": 2.72, "CCSD(T)": 2.7}], "agreement": {"margin": 0.05, "all methods": {"on_each_member's_sign": {"agree": 3, "disagree": 0}, "on_each_pair's_order": {"agree": 3, "disagree": 0}}, "PBE0-D3(BJ) against ωB97M-V": {"on_each_member's_sign": {"agree": 3, "disagree": 0}, "on_each_pair's_order": {"agree": 3, "disagree": 0}, "mean_difference": 0.02, "mean_absolute_difference_as_percent_of_the_mean_size": 2.1, "mean_absolute_difference_in_changes_between_members_as_percent_of_their_mean_size": 13.3}, "r²SCAN-D4 against ωB97M-V": {"on_each_member's_sign": {"agree": 3, "disagree": 0}, "on_each_pair's_order": {"agree": 3, "disagree": 0}, "mean_difference": -0.0933, "mean_absolute_difference_as_percent_of_the_mean_size": 3.0, "mean_absolute_difference_in_changes_between_members_as_percent_of_their_mean_size": 11.4}, "B2GP-PLYP-D3(BJ) against ωB97M-V": {"on_each_member's_sign": {"agree": 3, "disagree": 0}, "on_each_pair's_order": {"agree": 3, "disagree": 0}, "mean_difference": 0.0767, "mean_absolute_difference_as_percent_of_the_mean_size": 2.5, "mean_absolute_difference_in_changes_between_members_as_percent_of_their_mean_size": 11.4}, "CCSD(T) against ωB97M-V": {"on_each_member's_sign": {"agree": 3, "disagree": 0}, "on_each_pair's_order": {"agree": 3, "disagree": 0}, "mean_difference": 0.0533, "mean_absolute_difference_as_percent_of_the_mean_size": 2.4, "mean_absolute_difference_in_changes_between_members_as_percent_of_their_mean_size": 12.4}}}, {"quantity": "the threshold at 0 K of dissociative ionisation, in eV", "methods_and_checks": ["A threshold is the least energy that an electron has to bring for the parts at rest, with no barrier or resonance calculated, and a negative one means that the step gives out energy. Single points in PySCF, in a triple-zeta basis with diffuse functions (quadruple zeta for CCSD(T)), on ωB97X-D3(BJ) structures, with a shared spin–orbit shift and, unless the value is vertical, zero-point energy. A member may never have been made. Each ion has the lowest form that any start reached. Other isomers weren't searched for, and may lie lower. The check that follows covers only the members that are marked as within it. On 16 measured thresholds of dissociative ionisation (of halomethanes, three hydrides and three carbonyls), ωB97M-V is off by a mean of 0.25 eV (2.1%), which passes the limit of 3% that was set beforehand, as do its trends."], "members": [{"member": "e⁻ + SiMe3(vinyl) → SiMe3⁺ + C2H3 + 2 e⁻", "ωB97M-V": 10.41, "PBE0-D3(BJ)": 10.35, "r²SCAN-D4": 10.25, "B2GP-PLYP-D3(BJ)": 10.42, "CCSD(T)": 10.56}, {"member": "e⁻ + GeMe3(vinyl) → GeMe3⁺ + C2H3 + 2 e⁻", "ωB97M-V": 10.01, "PBE0-D3(BJ)": 9.93, "r²SCAN-D4": 9.86, "B2GP-PLYP-D3(BJ)": 10.06, "CCSD(T)": 10.17}, {"member": "e⁻ + SnMe3(vinyl) → SnMe3⁺ + C2H3 + 2 e⁻", "ωB97M-V": 9.62, "PBE0-D3(BJ)": 9.49, "r²SCAN-D4": 9.41, "B2GP-PLYP-D3(BJ)": 9.61, "CCSD(T)": 9.73}], "agreement": {"margin": 0.05, "all methods": {"on_each_member's_sign": {"agree": 3, "disagree": 0}, "on_each_pair's_order": {"agree": 3, "disagree": 0}}, "PBE0-D3(BJ) against ωB97M-V": {"on_each_member's_sign": {"agree": 3, "disagree": 0}, "on_each_pair's_order": {"agree": 3, "disagree": 0}, "mean_difference": -0.09, "mean_absolute_difference_as_percent_of_the_mean_size": 0.9, "mean_absolute_difference_in_changes_between_members_as_percent_of_their_mean_size": 8.9}, "r²SCAN-D4 against ωB97M-V": {"on_each_member's_sign": {"agree": 3, "disagree": 0}, "on_each_pair's_order": {"agree": 3, "disagree": 0}, "mean_difference": -0.173, "mean_absolute_difference_as_percent_of_the_mean_size": 1.7, "mean_absolute_difference_in_changes_between_members_as_percent_of_their_mean_size": 7.6}, "B2GP-PLYP-D3(BJ) against ωB97M-V": {"on_each_member's_sign": {"agree": 3, "disagree": 0}, "on_each_pair's_order": {"agree": 3, "disagree": 0}, "mean_difference": 0.0167, "mean_absolute_difference_as_percent_of_the_mean_size": 0.2, "mean_absolute_difference_in_changes_between_members_as_percent_of_their_mean_size": 7.6}, "CCSD(T) against ωB97M-V": {"on_each_member's_sign": {"agree": 3, "disagree": 0}, "on_each_pair's_order": {"agree": 3, "disagree": 0}, "mean_difference": 0.14, "mean_absolute_difference_as_percent_of_the_mean_size": 1.4, "mean_absolute_difference_in_changes_between_members_as_percent_of_their_mean_size": 6.3}}}, {"quantity": "the threshold at 0 K of dissociative attachment, with the electron on what remains, in eV", "methods_and_checks": ["A threshold is the least energy that an electron has to bring for the parts at rest, with no barrier or resonance calculated, and a negative one means that the step gives out energy. Single points in PySCF, in a triple-zeta basis with diffuse functions (quadruple zeta for CCSD(T)), on ωB97X-D3(BJ) structures, with a shared spin–orbit shift and, unless the value is vertical, zero-point energy. A member may never have been made. Each ion has the lowest form that any start reached. Other isomers weren't searched for, and may lie lower. Thresholds of attachment aren't checked against measurements."], "members": [{"member": "e⁻ + SiMe3(vinyl) → SiMe3⁻ + C2H3", "ωB97M-V": 3.44, "PBE0-D3(BJ)": 3.4, "r²SCAN-D4": 3.27, "B2GP-PLYP-D3(BJ)": 3.49, "CCSD(T)": 3.39}, {"member": "e⁻ + GeMe3(vinyl) → GeMe3⁻ + C2H3", "ωB97M-V": 2.56, "PBE0-D3(BJ)": 2.57, "r²SCAN-D4": 2.37, "B2GP-PLYP-D3(BJ)": 2.64, "CCSD(T)": 2.58}, {"member": "e⁻ + SnMe3(vinyl) → SnMe3⁻ + C2H3", "ωB97M-V": 1.75, "PBE0-D3(BJ)": 1.72, "r²SCAN-D4": 1.49, "B2GP-PLYP-D3(BJ)": 1.76, "CCSD(T)": 1.74}], "agreement": {"margin": 0.05, "all methods": {"on_each_member's_sign": {"agree": 3, "disagree": 0}, "on_each_pair's_order": {"agree": 3, "disagree": 0}}, "PBE0-D3(BJ) against ωB97M-V": {"on_each_member's_sign": {"agree": 3, "disagree": 0}, "on_each_pair's_order": {"agree": 3, "disagree": 0}, "mean_difference": -0.02, "mean_absolute_difference_as_percent_of_the_mean_size": 1.0, "mean_absolute_difference_in_changes_between_members_as_percent_of_their_mean_size": 3.0}, "r²SCAN-D4 against ωB97M-V": {"on_each_member's_sign": {"agree": 3, "disagree": 0}, "on_each_pair's_order": {"agree": 3, "disagree": 0}, "mean_difference": -0.207, "mean_absolute_difference_as_percent_of_the_mean_size": 8.0, "mean_absolute_difference_in_changes_between_members_as_percent_of_their_mean_size": 5.3}, "B2GP-PLYP-D3(BJ) against ωB97M-V": {"on_each_member's_sign": {"agree": 3, "disagree": 0}, "on_each_pair's_order": {"agree": 3, "disagree": 0}, "mean_difference": 0.0467, "mean_absolute_difference_as_percent_of_the_mean_size": 1.8, "mean_absolute_difference_in_changes_between_members_as_percent_of_their_mean_size": 4.1}, "CCSD(T) against ωB97M-V": {"on_each_member's_sign": {"agree": 3, "disagree": 0}, "on_each_pair's_order": {"agree": 3, "disagree": 0}, "mean_difference": -0.0133, "mean_absolute_difference_as_percent_of_the_mean_size": 1.0, "mean_absolute_difference_in_changes_between_members_as_percent_of_their_mean_size": 4.1}}}]}